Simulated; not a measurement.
{"formula": "Ti2Pd2GaBi", "space_group": "I-42d", "property": "Bader charges", "method": {"name": "r²SCAN, with Bader's analysis of the density", "program": "our DFT code", "known_error": "In our tests on over 100 crystals, our DFT code's and VASP's mean charges of an element differed by 0.01 e in the median, and by about 0.3 e at most, in perchlorates, where our DFT code's match a calculation with all the electrons."}, "notes": ["A Bader charge is not an oxidation state: in a salt it's usually smaller, and in an alloy it also counts how the atoms share the space.", "Our own script averages the atoms' charges, and gives any maximum of the density on a bond between two like atoms of a non-metal or metalloid to those atoms.", "The values leave out spin–orbit coupling.", "The remaining notes are on the crystal's structure and ground state.", "Without spin–orbit coupling, the gap in r²SCAN of a compound of Pb, Bi or Po can be far wider than the real one, as it is in PbTe and Bi₂Te₃."], "structure": {"cell": {"a": 6.145, "c": 12.204}, "sites": [["Ti", "8c", 0, 0, 0.2426], ["Pd", "8d", 0.2318, 0.25, 0.125], ["Ga", "4a", 0, 0, 0], ["Bi", "4b", 0, 0, 0.5]], "relaxed_in": "r²SCAN", "starting_structure": "a calculated one from the Open Quantum Materials Database"}, "values": {"mean_charges_e": {"Ti": 1.46, "Pd": -1.34, "Ga": 0.06, "Bi": -0.29}, "mean_basin_volumes_Å3": {"Ti": 11.8, "Pd": 23.0, "Ga": 18.2, "Bi": 27.6}}, "ground_state": {"method": "r²SCAN", "program": "our DFT code", "energy_above_hull_meV_per_atom": 36, "magnetic_order": "none"}, "run_times": {"this_property": ["Our DFT code, r²SCAN single point with Bader charges (12 atoms, 200 k-points): 35 s on 4 vCPUs (AMD EPYC)."]}}